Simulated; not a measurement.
{"formula": "YbFeO3", "space_group": "Pnma", "property": "magnetic ordering temperature, exchange couplings and magnons", "method": {"name": "r²SCAN linear response, with a classical Monte Carlo", "program": "The DFT code and UppASD 6.0.2", "known_error": "On insulators it came within a fifth of the measured ordering temperature for 10 of 16 in our first test, but within a quarter for only 3 of 11 in a second, where it gave 0.5 to 5 times the measured one."}, "notes": ["These values belong to the calculated collinear order, which may well not be the real one, and another order would have others.", "The spins are turned slightly, with all the electrons free to relax, and the energy is mapped on E = −Σ J e·e over pairs of unit vectors, so a positive J favours parallel spins.", "The response is on a k-mesh of 180 points, with 212 empty bands and a smearing of 0.05 eV.", "The response leaves out the U with which the crystal was relaxed.", "The Curie–Weiss temperature is much rougher than an ordering temperature, and can have the wrong sign where couplings compete.", "For Cr, Mn, Fe and Ni, r²SCAN's couplings are about 1.1 to 1.7 times too strong (judging by Alaei et al., arXiv:2504.15764). Classical spins order too low, which partly hides that in the temperature.", "The remaining notes are on the crystal's structure and ground state.", "A real form can lie above another if it is made at high pressure or temperature. DFT can also misrank two forms, as r²SCAN puts rutile above anatase, and hcp Co above bcc.", "r²SCAN binds trivalent Yb too weakly, by about 0.6 eV for each Yb atom beyond its usual error, and divalent YbCl₂ by 0.4, in our tests against measurement. It also puts Yb's filled 4f levels too high, which narrows the gap of a compound of divalent Yb or closes it.", "Beside the open 4f shell of trivalent Ce, Eu or Yb, the gap in r²SCAN+U usually opens at the 4f levels, and was 4 to 8 times too narrow in our tests on five oxides.", "r²SCAN+U can choose the wrong magnetic order, or give one to a crystal that really has none."], "caution": "Some of these results are doubtful; see the notes after them.", "values": {"neel_temperature_K": null}, "structure": {"cell": {"a": 5.561, "b": 7.58, "c": 5.237}, "sites": [["Yb", "4c", 0.0703, 0.25, 0.4783], ["Fe", "4a", 0, 0, 0], ["O", "4c", 0.4537, 0.25, 0.6215], ["O", "8d", 0.1947, 0.5624, 0.691]], "relaxed_in": "r²SCAN+U (U = 2.5 eV on Fe)", "starting_structure": "a measured one from the Crystallography Open Database"}, "measured": ["The measured magnetic order of its Fe atoms is antiferromagnetic, in a G-type pattern, slightly canted (quoted by Bazaliy et al., arXiv:cond-mat/0503060, 2005).", "The measured Néel temperature of its Fe atoms is about 630 K (quoted by Bazaliy et al., arXiv:cond-mat/0503060, 2005).", "A real order can be non-collinear, or repeat over a longer distance than any of the few arrangements that are calculated."], "ground_state": {"method": "r²SCAN+U", "program": "dft", "energy_above_hull_meV_per_atom": 16, "magnetic_order": "antiferromagnetic", "kind_of_order_is_decided_in_this_method": false}, "notes_on_the_results": {"notes": ["Because of the f moments of Yb, none of the figures below is given as a value.", "In this calculation it is an insulator. That is judged on a k-mesh, between whose points so narrow a gap may close. Its spins are Yb 0.96 and Fe 4.67 μB, with what they induce around them. Spin–orbit coupling is left out, and the functional describes the f moments of Yb badly, so what follows may be far from the truth.", "The chief couplings in meV, each with the first atom's number of such neighbours and how their spins lie: Yb–Fe −2.9 (2 at 3.05 Å, half opposed), +1.2 (1 at 3.17 Å, parallel), +0.4 (1 at 3.17 Å, opposed), −3.5 (1 at 3.35 Å, opposed), −2.6 (1 at 3.35 Å, parallel), −3.2 (1 at 3.70 Å, opposed), −2.2 (1 at 3.70 Å, parallel); Yb–Yb +0.17 (2 at 3.67 Å, parallel); Fe–Fe −28.3 (2 at 3.79 Å, opposed), −34.9 (4 at 3.82 Å, opposed).", "All of one atom's couplings add up to: Yb +1.83, Fe +200 meV. In such a sum each counts as positive where it favours this order. The model fades them out between 7 and 14 Å, and each sum is of the faded ones, though the chief couplings are given whole. In the model, parallel spins lie 107 meV per spin above this order, with the structure held.", "Cooled in UppASD, the model ends in a spiral or canted state, 0.42 meV per spin below this order. That gain is 0.8% of the cooled state's energy. In that state the Yb–Fe pairs at 3.35 Å that are opposed in this order have a mean cosine of +0.02, and the Yb–Fe pairs at 3.35 Å that are parallel in this order have a mean cosine of +0.02.", "In a classical Monte Carlo (UppASD) the cooled state orders at 553 K, against 766 K in mean field. That state isn't the collinear order that was calculated, but is nearly level with it and has no net moment either. The Curie–Weiss temperature is −748 K.", "With the same couplings, quantum spins that all had one S would have mean-field and Curie–Weiss temperatures (S + 1)/S times as large as these classical ones. But the model's moments differ in size, and if the real spins do too, no such factor holds.", "The remaining notes are on the crystal's structure and ground state.", "The crystal lies 16 meV per atom above another structure of this formula, one built by analogy in space group P6_3cm.", "The magnetic order is undecided, since the lowest states are too close to rank with confidence.", "The gap depends on the order: in r²SCAN+U and on the same k-points, another state, with a net moment of 1.0 μB per formula unit, has a gap that is 0.07 eV narrower.", "In its magnetic order, a distortion shifts atoms by up to 0.03 Å, which is averaged out in the structure that is given."]}, "run_times": {"this_property": ["r²SCAN single point (20 atoms, 72 k-points, spin-polarised, light settings): 1.9 min on 16 vCPUs (AMD EPYC).", "r²SCAN single point with exchange couplings (20 atoms, 180 k-points, spin-polarised): 46 min on 16 vCPUs (AMD EPYC).", "UppASD, classical Heisenberg Monte Carlo temperature scan with the model's ground state and spin waves (8 spins and 1,644 couplings per cell, supercells of some thousands of spins): 50 s on 16 vCPUs (AMD EPYC).", "Together these used 13 vCPU-hours."]}}